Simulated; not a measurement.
{"formula": "Ba2Si5N8", "space_group": "Pmn2_1", "property": "point defect", "of": {"defect": "interstitial Si"}, "method": {"name": "r²SCAN supercell at one k-point, searched from several starting structures in PBEsol, relaxed in VASP, given its energies by single points in our DFT code, corrected for its size, and set against HSE06's band edges", "program": "VASP 6.6.1 for the supercells' structures, with our DFT code for their energies, our DFT code for the band edges and the permittivity, and pydefect 0.10.1 for the correction", "known_error": "This sort of defect wasn't checked systematically, but donors' levels deeper than 0.1 eV were 0.4 eV from measured ones on average, and anion vacancies' 0.6 eV; formation energies were 0.5 eV off for Schottky and Frenkel pairs, nearly all in halides, and a like calculation of neutral oxygen vacancies was 0.8 eV off. All those tests but the oxygen vacancies' had VASP's energies for the supercells, and not our DFT code's. The cells weren't relaxed again in our DFT code, which would usually change the energies only slightly. A capture's relaxation and emission peak are more sensitive to that."}, "notes": ["Charges from +4 to 0 were calculated, in a supercell of 120 atoms whose images lie 11.7 Å apart. There, at one mean-value k-point, away from Γ, VASP relaxed 19 defect structures with PBEsol, and then, with r²SCAN, the best at each charge that the defect held. A relaxation stops, often at its first step in the second functional, once it is predicted to gain under 4 meV more in the first or 8 meV in the second, and that gain is counted. One that runs out of steps may have up to 50 meV left. The size correction (after Kumagai and Oba) uses a static permittivity of 10.2 to 12.2 by axis.", "The remaining notes are on the crystal's structure and ground state.", "The gap in r²SCAN is typically 20 to 30% too narrow, by our tests."], "caution": "Some of these results are doubtful; see the notes after them.", "structure": {"cell": {"a": 5.784, "b": 6.968, "c": 9.387}, "sites": [["Ba", "2a", 0, 0.1201, 0], ["Ba", "2a", 0, 0.1442, 0.3676], ["Si", "2a", 0, 0.5804, 0.9072], ["Si", "2a", 0, 0.6001, 0.4712], ["Si", "2a", 0, 0.9475, 0.6903], ["Si", "4b", 0.2493, 0.6639, 0.1887], ["N", "2a", 0, 0.4235, 0.6031], ["N", "2a", 0, 0.5818, 0.0973], ["N", "2a", 0, 0.8014, 0.8386], ["N", "2a", 0, 0.8242, 0.5327], ["N", "4b", 0.2383, 0.0947, 0.6982], ["N", "4b", 0.2469, 0.554, 0.3611]], "relaxed_in": "r²SCAN", "starting_structure": "a calculated one from the Materials Project"}, "values": {"host_band_gap_eV": 4.13, "stable_charges": [4, 2, 1, 0], "further_charges_may_be_stable": true, "transition_levels": [{"charges": "+4/+2", "above_valence_band_eV": 1.5, "below_conduction_band_eV": 2.62}, {"charges": "+2/+1", "above_valence_band_eV": 2.81, "below_conduction_band_eV": 1.32}, {"charges": "+1/0", "above_valence_band_eV": 3.03, "below_conduction_band_eV": 1.1}], "formation_energy_with_fermi_level_at_valence_band_top_eV": {"+4": -2.14, "+3": -0.27, "+2": 0.87, "+1": 3.68, "0": 6.71}, "formation_energy_with_fermi_level_in_mid_gap_eV": 5.0, "growth_for_these_energies": {"favours_the_defect": "most", "chemical_potentials_from_elements_at_0_K_eV": {"Si": -0.19}, "in_equilibrium_with": ["solid BaSi₂ from the Materials Project", "solid BaSi₆N₈ from the Materials Project"]}, "opposite_growth": {"chemical_potentials_from_elements_at_0_K_eV": {"Si": -1.83}, "in_equilibrium_with": ["N₂ gas at 1000 K and 1 bar", "solid BaSiN₂ from the Materials Project"], "adds_to_formation_energy_eV": 1.65}, "unpaired_electrons": {"+4": 0, "+2": 0, "+1": 1, "0": 0}, "capture_of_a_carrier": {"charge_before": 4, "captures": "electron", "zero_phonon_line_eV": 2.26, "relaxation_energy_eV": null, "mean_phonon_energy_meV": null, "huang_rhys_factor": null, "classical_barrier_to_nonradiative_capture_eV": null, "emission_peak_if_radiative_eV": null, "emission_width_at_300_K_eV": null}}, "ground_state": {"method": "r²SCAN", "program": "our DFT code", "energy_above_hull_meV_per_atom": 0, "magnetic_order": "none"}, "notes_on_the_results": {"notes": ["Aligned by the mean electrostatic potential, HSE06's valence-band top lies 0.63 eV below r²SCAN's, and its conduction-band bottom 0.23 eV above r²SCAN's, whose gap is 3.27 eV with the supercell's settings. Unless it is said below, a deep level stays put while those edges move, so its depth changes by that edge's shift.", "The formation energies and levels are from single points in our DFT code with r²SCAN, at the same k-point, on the structures that VASP relaxed: the perfect cell's and the defect's at charges of +4, +3, +2, +1 and 0. The elements' energies are our DFT code's too, as the chemical potentials are. The structures, the spins, the orbitals that decide which states count and the relaxation that follows a capture are VASP's. So are r²SCAN's own gap and band edges above.", "The level (+4/+2) takes more than one electron at once (negative U), and there the charge +3 lies 0.37 eV higher.", "At a charge of +2, it has 3 N at 1.80 to 2.02 Å. At a charge of +1, with one unpaired electron and 45% of the atoms' spin on one Si, it has 2 N at 1.87 to 1.92 Å. At a charge of +4, it has 4 N at 1.71 to 1.79 Å. At a charge of 0, it has 2 N at 1.98 Å.", "From its element at 0 K, whatever else that would form, it costs 0.19 eV less.", "At a charge of +4 the defect can capture an electron from the conduction-band bottom, which frees 2.26 eV. The energy that the atoms then give to phonons is uncertain, since before they move the captured carrier may lie partly in a band, so it isn't given, and nor is what follows from it. Any error in HSE06's gap passes into these energies. This capture is at the level (+4/+3), 1.87 eV above the valence-band top and 2.26 eV below the conduction-band bottom. That isn't among the levels above, since the state at a charge of +3 misses being stable by 0.37 eV where it comes nearest. In that state, with one unpaired electron and 65% of the atoms' spin on one Ba and one Si, it has 4 N at 1.78 to 1.86 Å, and one Ba atom has moved 0.7 Å away from it.", "No run was made at a negative charge, since the search stops where PBEsol shows no level of the defect's own for more electrons, so such a state isn't ruled out.", "N₂ is taken as no richer than at 1000 K and 1 bar, and all else is at 0 K. With the Fermi level less than 0.53 eV above the valence-band top its energy is below zero, so it would form until it had pushed the Fermi level back.", "The size correction reaches 3.0 eV, so the energy at a charge of +4 and +3 is less sure. The charge +1 is stable by only 0.11 eV, which is within this method's error, so it may not be stable at all. Each charge's spin was chosen at a k-point that splits degenerate levels, and in PBEsol unless another came close there, so a higher one may be the true one. Only its likeliest places were calculated, so a lower one may have been missed. Only the nearest neighbours are listed, so longer bonds may be left out. HSE06 often makes so wide a gap too narrow, by a few tenths of an eV or, in the widest, by over 2 eV, so levels may lie further from one edge or both than is given, and one just inside the true gap may be missed. The edges' error also passes into the formation energies of charged states, and of those with a shallow or localised carrier."]}, "run_times": {"this_property": ["Our DFT code, r²SCAN single point (30 atoms, 24 k-points): 14 s on 4 vCPUs (AMD EPYC).", "Our DFT code, HSE06 single point with band energies (30 atoms, 18 k-points, bands at 2 k-points): 1.9 min on 16 vCPUs (AMD EPYC).", "Our DFT code, r²SCAN single point with band energies (30 atoms, 75 k-points, bands at 4 k-points): 9 s on 16 vCPUs (AMD EPYC).", "Our DFT code, r²SCAN DFPT Γ-point phonons, permittivity and Born charges with their ground state (30 atoms, 24 k-points, further k-points of its own for the field's response): 82 s on 16 vCPUs (AMD EPYC).", "pydefect, finite-size charge corrections, 20 runs: 2 to 3 s each on 4 vCPUs, summing to 51 s.", "Our DFT code, r²SCAN single point, 6 runs (1 k-point): from 27 s (120 atoms) to 1.7 min (121 atoms, spin-polarised, charged cell) on 4 vCPUs (Intel Xeon), summing to 5.5 min.", "Its runs, timed or not, include those on the perfect crystal, and any on an element, but not those behind its hull of competing phases."]}}